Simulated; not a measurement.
{"formula": "InNb(PO4)2", "space_group": "C2/m", "property": "elastic stiffness", "method": {"name": "r²SCAN, from the stresses under small strains with the atoms relaxed, at 0 K", "program": "dft", "known_error": "In our tests of r²SCAN on semiconductors and insulators without moments, the bulk modulus was typically 6% from the measured one (167 crystals), and the shear modulus 4%, mostly too high (57)."}, "notes": ["The remaining notes are on the crystal's structure and ground state.", "The gap in r²SCAN is typically 20 to 30% too narrow, by our tests."], "caution": "Some of these results are doubtful; see the notes after them.", "values": {"bulk_modulus_GPa": null, "shear_modulus_GPa": null, "young_modulus_GPa": null, "poisson_ratio": null, "elastically_stable": null, "elastic_constants_GPa": null, "density_g_per_cm3": 3.5}, "structure": {"cell": {"a": 8.609, "b": 5.254, "c": 8.346, "beta": 91.72}, "sites": [["In", "2a", 0, 0, 0], ["Nb", "2c", 0, 0, 0.5], ["P", "4i", 0.353, 0, 0.7043], ["O", "4i", 0.2134, 0, 0.5805], ["O", "4i", 0.3067, 0, 0.8735], ["O", "8j", 0.0479, 0.2636, 0.3398]], "relaxed_in": "r²SCAN", "starting_structure": "a calculated one, made by putting other elements into a structure from the Materials Project or the Crystallography Open Database and relaxing it with the learned potential PET-OMat"}, "ground_state": {"method": "r²SCAN", "program": "dft", "energy_above_hull_meV_per_atom": 78, "magnetic_order": "none"}, "notes_on_the_results": {"notes": ["A strain of about 1% moves atoms by up to 0.15 Å, too far for the stresses to be taken as linear in it, so there are no reliable elastic constants. The crystal is very soft along that motion, or unstable. Atoms of the site O2, counting that element's sites in the structure's order, move furthest, one of them roughly along b, under the strain ε₂ = −1%, ε₄ = +1.5% (x along a and y in the plane of a and b).", "A linear fit to the stresses all the same gives, in GPa, C₁₁ = 63.8, C₁₂ = 37.7, C₁₃ = 9.3, C₂₂ = 139, C₂₃ = 18.0, C₃₃ = 35.2, C₄₄ = 14.2, C₅₅ = 9.0, C₆₆ = 13.8, C₁₅ = −5.4, C₂₅ = −6.7, C₃₅ = −6.7, C₄₆ = 2.1 (atoms relaxed under strains of about 1%, x along a and y in the plane of a and b). Hill's mean of those gives a bulk modulus of 31.6 GPa and a shear modulus of 16.1 GPa. These numbers may be far off, and don't count as results."]}, "run_times": {"this_property": ["r²SCAN relaxation in a fixed cell for the elastic constants, 8 runs (12 atoms, 96 k-points): from 12 s (6 steps) to 28 s (11 steps) on 16 vCPUs (AMD EPYC), summing to 2.2 min."]}}